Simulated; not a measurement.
{"formula": "Cs2HgI", "space_group": "Cmcm", "property": "Bader charges", "method": {"name": "r²SCAN+rVV10, with Bader's analysis of the density", "program": "our DFT code", "known_error": "In our tests on over 100 crystals, our DFT code's and VASP's mean charges of an element differed by 0.01 e in the median, and by about 0.3 e at most, in perchlorates, where our DFT code's match a calculation with all the electrons."}, "notes": ["Sites are numbered by element in the order of the structure's list, and are given only where an element's atoms differ by 0.05 e or more.", "A Bader charge is not an oxidation state: in a salt it's usually smaller, and in an alloy it also counts how the atoms share the space.", "Our own script averages the atoms' charges, and gives any maximum of the density on a bond between two like atoms of a non-metal or metalloid to those atoms.", "Electrons between the atoms, as in an electride, count as an atom's unless the density has a maximum there.", "The values leave out spin–orbit coupling."], "values": {"mean_charges_e": {"Cs": 0.72, "Hg": -0.62, "I": -0.82}, "charges_of_unlike_sites_e": {"Cs1": 0.65, "Cs2": 0.79}, "mean_basin_volumes_Å3": {"Cs": 46.1, "Hg": 51.1, "I": 63.3}}, "structure": {"cell": {"a": 5.513, "b": 29.52, "c": 5.177}, "sites": [["Cs", "4c", 0, 0.0649, 0.25], ["Cs", "4c", 0, 0.3218, 0.25], ["Hg", "4c", 0, 0.473, 0.25], ["I", "4c", 0, 0.193, 0.25]], "relaxed_in": "r²SCAN+rVV10", "starting_structure": "a calculated one from the Alexandria database"}, "ground_state": {"method": "r²SCAN+rVV10", "program": "our DFT code", "energy_above_hull_meV_per_atom": 58, "magnetic_order": "none"}, "run_times": {"this_property": ["Our DFT code, r²SCAN+rVV10 single point with Bader charges (8 atoms, 200 k-points): 27 s on 16 vCPUs (Intel Xeon)."]}}